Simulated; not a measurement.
{"formula": "MnHfF6", "space_group": "Fm-3m", "property": "electric field gradients and quadrupole couplings", "method": {"name": "r²SCAN+U (U = 1.7 eV on Mn)", "program": "dft", "known_error": "In our tests on 74 crystals, none a known magnet or with a U, 83 quadrupole couplings lay typically 10% from the measured ones, but small ones can be far off, and in four salts with nearly degenerate d orbitals Fe's Mössbauer splittings were mostly 1.6 to 3 times too large."}, "notes": ["The gradients are for atoms at rest. Vzz is the tensor's principal value of largest size. A coupling is the size of eQVzz/h, for the isotope's tabulated quadrupole moment Q (Stone, IAEA, INDC(NDS)-0833, 2021).", "Spin–orbit coupling is left out, which can move the gradients at and beside Hf. In our tests it moved some heavy elements' by next to nothing, and Bi's in Bi₂Se₃ by over half.", "The gradients are those of the magnetic state, whose order, uneven filling of the orbitals or slight distortion can give a site a gradient or an asymmetry that the structure's symmetry forbids. Where it makes a site's atoms differ, the largest is given. An NQR line leaves out the hyperfine field of that order, which would split it.", "The remaining notes are on the crystal's structure and ground state.", "In our tests on five chlorides and bromides, the gap in r²SCAN with a U was up to 1.5 eV too narrow. We have tested no fluoride, whose gap may be several eV too narrow.", "r²SCAN+U can choose the wrong magnetic order, or give one to a crystal that really has none."], "structure": {"cell": {"a": 8.224}, "sites": [["Mn", "4a", 0, 0, 0], ["Hf", "4b", 0.5, 0.5, 0.5], ["F", "24e", 0.2567, 0, 0]], "relaxed_in": "r²SCAN+U (U = 1.7 eV on Mn)", "starting_structure": "a calculated one from the Materials Project"}, "values": {"sites": {"Mn": {"Vzz_1e21_V_per_m2": 0.0}, "Hf": {"Vzz_1e21_V_per_m2": -0.005, "asymmetry": 0.0, "isotope": "177Hf", "quadrupole_coupling_size_MHz": 0.444, "highest_NQR_line_MHz": 0.095}, "F": {"Vzz_1e21_V_per_m2": 6.67, "asymmetry": 0.0, "Vzz_axis": "along ⟨100⟩ (along its bonds to Hf and Mn)"}}}, "ground_state": {"method": "r²SCAN+U", "program": "dft", "energy_above_hull_meV_per_atom": 0, "magnetic_order": "antiferromagnetic"}, "notes_on_the_results": {"notes": ["Among the atoms of F, Vzz lies along 3 different directions.", "By Löwdin's projections, F's p orbital along the axis of Vzz holds 1.83 electrons, and the two across it 1.91 each on average. These counts move charge from anions to cations, so they compare only between sites with like neighbours, and to about 0.03 electron. In our tests an imbalance of under 0.2 electron followed the gradient poorly."]}, "run_times": {"this_property": ["r²SCAN+U single point with electric field gradients (16 atoms, 256 k-points, spin-polarised): 20 s on 16 vCPUs (AMD EPYC).", "r²SCAN+U single point (16 atoms, 256 k-points, spin-polarised): 24 s on 16 vCPUs (AMD EPYC).", "Together these used 12 vCPU-minutes."]}}